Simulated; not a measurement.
{"fragment": "CH3NH", "formula": "CH4N", "face": "HfSi(210)", "about": "Part of a network of reactions for the thermal atomic layer deposition of HfSi on itself. The slab was cut from the crystal at rev-vdW-DF2's lattice (a = 6.878, b = 3.778, c = 5.234 Å), and is 6.0 Å thick, with its lowest 42% of atoms held and Si outermost. In rev-vdW-DF2 it had the lowest surface energy of 39 endings of 9 low-index faces that aren't polar, each in its smallest cell, at chemical potentials midway between those of the film's equilibria with its two neighbouring solids. In rev-vdW-DF2's tests of this slab with Cl, CO and an adatom, a finer k-mesh than the energies' moved an energy of adsorption by up to 0.004 eV (0.2%), a wider cell (where the site was the same) by 0.009 eV (0.5%), and more held layers by 0.07 eV (4.1%), where the percentages are of those energies' mean size.", "method": "Plane-wave PAW DFT. rev-vdW-DF2 made the structures and vibrations, from starts that learned potentials proposed, and r²SCAN+rVV10, optB88-vdW and RPBE are single points on those structures. optB88-vdW is close kin to rev-vdW-DF2, so their agreement shows little, and RPBE has no dispersion, so it binds large fragments too weakly. A star marks what is adsorbed. Each fragment is alone in its cell on a clean face, where a film that grows is crowded and rough. Energies are electronic, with no zero-point energy unless they say so. The slab is Hf24Si24, with its lowest 20 atoms held, in a cell of 1.07 nm² by 22.5 Å, with a dipole correction. Its k-mesh is 2×2 shifted for structures and 3×3 for energies, which are extrapolated from a Gaussian smearing of 0.2 eV. Each energy had a search for lower electronic states. rev-vdW-DF2's also tested for a magnet, and the other methods have spin only where it found one. Free molecules and solids were relaxed in rev-vdW-DF2 too, in cells and meshes of their own, and each method has one cutoff for them and the slab. Atoms count as bonded within 1.22 times the sum of their covalent radii plus 0.1 Å, and hollows of different stacking aren't told apart. Wavenumbers are with the slab held still, so by the reduced mass the stretch of a bond to one of its atoms is too low, by up to about half where that atom is much the lighter.", "search": "The learned potential PET-MAD relaxed 40 starts, which were made by docking it at random sites. It then tried 16 changes to the lowest. Another learned potential relaxed 96 more starts. DFT relaxed 5 of the proposed structures.", "known_errors": ["Against 9 binding energies of H, O and small molecules on Ru, Rh and Ir, derived from measurements, the mean absolute error was 0.33 eV (29% of the mean size) in rev-vdW-DF2, 0.49 (43%) in r²SCAN+rVV10, 0.33 (29%) in optB88-vdW and 0.29 (25%) in RPBE. In rev-vdW-DF2, all of them were too strong. RPBE's error is mostly that of NH₃ and two alkanes, which it binds too weakly or not at all. In rev-vdW-DF2, 7 differences between them of over 0.2 eV (0.61 on average) were 25% off, and 100% had the right sign. So rev-vdW-DF2 missed our pass mark (0.2 eV and 25%, with differences under 50% off and 85% right in sign). Trends between faces are barely tested. No measured case had a halogen, a precursor or a large ligand, or was on Mo or a compound.", "A random 75 early fragments were searched again, about three times as hard and from another seed. In rev-vdW-DF2 that found a state over 0.1 eV lower (3% of a mean formation energy) in 6 of them, by at most 0.8 eV. The larger ones among them had had about 50 to 65 starts on PET-MAD, where later ones have 112."], "formation_energy_eV": {"reaction": "CH4(g) + NH3(g) → CH3NH* + 1.5 H2(g)", "rev-vdW-DF2": 0.15, "r²SCAN+rVV10": 0.25, "optB88-vdW": 0.1, "RPBE": 0.93, "range": "0.83 eV, 232% of their mean size (0.15 eV without RPBE)", "signs": "agree"}, "in_rev-vdW-DF2": {"bonded": "N to 1 Hf and 1 Si", "bonds_to_the_slab_Å": {"N5–Si(s)": [1.9], "N5–Hf(s)": [2.28]}, "own_bonds_Å": {"C1–H2": 1.1, "C1–H3": 1.1, "C1–H4": 1.1, "C1–N5": 1.48, "N5–H6": 1.03}, "bader_charge_e": -0.73, "bader_charges_e": {"C1": 0.3, "H2": 0.01, "H3": 0.02, "H4": 0.01, "N5": -1.42, "H6": 0.35}, "work_function_eV": {"clean": 4.4, "with_it": 3.88}, "d_band_centre_of_the_bonded_atoms_when_clean_eV": 1.36, "largest_move_of_a_slab_atom_Å": 0.13, "wavenumbers_cm-1": "88 135 168 268 339 426 801 1002 1030 1101 1306 1395 1428 1444 2914 2983 2994 3329", "poses_and_their_eV_above_it_on_the_structures_mesh": [["N to 1 Hf", -0.01], ["N to 1 Hf and 1 Si", 0.0], ["N to 1 Hf and 1 Si", 0.04], ["N to 2 Hf", 0.08], ["N to 2 Hf", 0.11]], "structure_Å": "C1 0.00 0.00 2.48; H2 0.01 -1.01 2.04; H3 0.89 0.10 3.11; H4 -0.90 0.10 3.10; N5 0.03 1.01 1.40; H6 0.02 1.95 1.82; Hf(s) 1.47 0.96 -0.37; Si(s) -1.33 0.88 0.07"}, "run_times": ["a search for a fragment's poses with the learned potential PET-MAD (54 atoms): 170 s on 16 vCPUs (Intel Xeon).", "relaxations with a learned potential, and not DFT (54 atoms): 11 s on one shared H100.", "rev-vdW-DF2 relaxation of a slab, 6 runs (48 to 54 atoms): 50 to 85 s each on 16 vCPUs (AMD EPYC, Intel Xeon).", "rev-vdW-DF2 single point on a slab, with a search for lower electronic states, 4 runs (48 to 54 atoms): 25 to 248 s each on 16 vCPUs (AMD EPYC, Intel Xeon).", "r²SCAN+rVV10 single point on a slab, with a search for lower electronic states, 2 runs (48 to 54 atoms): 90 to 487 s each on 16 vCPUs (AMD EPYC, Intel Xeon).", "optB88-vdW single point on a slab, with a search for lower electronic states, 2 runs (48 to 54 atoms): 50 to 96 s each on 16 vCPUs (AMD EPYC, Intel Xeon).", "RPBE single point on a slab, with a search for lower electronic states, 2 runs (48 to 54 atoms): 24 to 46 s each on 16 vCPUs (AMD EPYC, Intel Xeon).", "rev-vdW-DF2 force constants of an adsorbate by finite differences in the DFT code (54 atoms): 452 s on 16 vCPUs (AMD EPYC)."]}